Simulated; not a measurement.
{"formula": "Ba8Bi5As", "space_group": "I-4", "property": "Bader charges", "method": {"name": "r²SCAN+rVV10, with Bader's analysis of the density", "program": "our DFT code", "known_error": "In our tests on over 100 crystals, our DFT code's and VASP's mean charges of an element differed by 0.01 e in the median, and by about 0.3 e at most, in perchlorates, where our DFT code's match a calculation with all the electrons."}, "notes": ["A Bader charge is not an oxidation state: in a salt it's usually smaller, and in an alloy it also counts how the atoms share the space.", "Our own script averages the atoms' charges, and gives any maximum of the density on a bond between two like atoms of a non-metal or metalloid to those atoms.", "Electrons between the atoms, as in an electride, count as an atom's unless the density has a maximum there.", "The values leave out spin–orbit coupling."], "caution": "The crystal's structure or ground state is in some doubt; see the notes after the results.", "structure": {"cell": {"a": 10.466, "c": 10.507}, "sites": [["Ba", "8g", 0.0709, 0.1895, 0.3005], ["Ba", "8g", 0.0723, 0.3277, 0.9556], ["Bi", "2a", 0, 0, 0], ["Bi", "8g", 0.1224, 0.2501, 0.6285], ["As", "2c", 0, 0.5, 0.25]], "relaxed_in": "r²SCAN+rVV10", "starting_structure": "a calculated one from the Alexandria database"}, "values": {"mean_charges_e": {"Ba": 1.24, "Bi": -1.61, "As": -1.83}, "mean_basin_volumes_Å3": {"Ba": 30.9, "Bi": 56.2, "As": 47.2}}, "ground_state": {"method": "r²SCAN+rVV10", "program": "our DFT code", "energy_above_hull_meV_per_atom": 35, "magnetic_order": "none"}, "notes_on_the_results": {"notes": ["The remaining notes are on the crystal's structure and ground state.", "The ground state's Fermi level lies about 0.5 eV below a gap of about 1.1 eV, with 2 holes between them for every 14 atoms.", "Spin–orbit coupling takes the ground state's density of states at the Fermi level from 1.00 to 0.53 per eV per atom. So large a change may come from a sharp peak, and is then unreliable."]}, "run_times": {"this_property": ["Our DFT code, r²SCAN+rVV10 single point with Bader charges (14 atoms, 192 k-points): 34 s on 16 vCPUs (AMD EPYC)."]}}